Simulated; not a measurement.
{"formula": "Sc2WC2", "space_group": "C2/c", "property": "electric field gradients and quadrupole couplings", "method": {"name": "r²SCAN", "program": "dft", "known_error": "In our tests on 74 crystals, 83 quadrupole couplings of various elements lay typically 10% from the measured ones, and within 25% four times in five, though small ones can be far off."}, "notes": ["The gradients are for atoms at rest. Vzz is the tensor's principal value of largest size. A coupling is the size of eQVzz/h, for the isotope's tabulated quadrupole moment Q (Stone, IAEA, INDC(NDS)-0833, 2021). A site's number counts its element's sites in the structure's order.", "Spin–orbit coupling is left out, which can move the gradients at and beside W. In our tests it moved some heavy elements' by next to nothing, and Bi's in Bi₂Se₃ by over half.", "We haven't compared a gradient at W with measurement, so the known error doesn't cover it."], "caution": "Some of these results are doubtful; see the notes after them.", "values": {"sites": {"Sc1": {"Vzz_1e21_V_per_m2": -4.83, "asymmetry": 0.02, "Vzz_axis": "towards a neighbouring C", "isotope": "45Sc", "quadrupole_coupling_size_MHz": 25.7, "highest_NQR_line_MHz": 5.51}, "Sc2": {"Vzz_1e21_V_per_m2": 5.98, "asymmetry": 0.21, "Vzz_axis": "at 87° to its shortest bond (to C)", "isotope": "45Sc", "quadrupole_coupling_size_MHz": 31.8, "highest_NQR_line_MHz": 6.79}, "W": {"Vzz_1e21_V_per_m2": -28.2, "asymmetry": 0.49}, "C": {"Vzz_1e21_V_per_m2": 1.3, "asymmetry": 0.58}}}, "structure": {"cell": {"a": 5.47, "b": 9.742, "c": 5.487, "beta": 106.88}, "sites": [["Sc", "4e", 0, 0.0844, 0.25], ["Sc", "4e", 0, 0.7614, 0.25], ["W", "4e", 0, 0.4503, 0.25], ["C", "8f", 0.2296, 0.418, 0.9992]], "relaxed_in": "r²SCAN", "starting_structure": "a calculated one from the Alexandria database"}, "ground_state": {"method": "r²SCAN", "program": "dft", "energy_above_hull_meV_per_atom": 0, "magnetic_order": "none"}, "notes_on_the_results": {"notes": ["At W and C, a coarser mesh of k-points may change the gradient by up to a quarter, or by 0.04 × 10²¹ V/m² where it is small."]}, "run_times": {"this_property": ["r²SCAN single point with electric field gradients, 2 runs (10 atoms): 14 s (1,440 k-points) and 27 s (3,000 k-points) on 16 vCPUs (AMD EPYC)."]}}